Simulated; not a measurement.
{"what": "the Si 2p and O 1s XPS lines at a defect", "defect": "a vacancy of O", "place": "0.6 Å into the amorphous SiO₂ from interface 2, Si(001) under SiO₂", "stack": "SiO₂ on Si(001)", "series": ["XPS lines: the O vacancy in a stack of SiO₂ on Si(001), by its depth at interface 2, Si(001) under SiO₂"], "model": "The clean cell has 258 atoms and is 12.2 × 12.2 Å in the plane. It repeats 18 Å of Si and 12 Å of amorphous SiO₂, with no vacuum. In the plane the Si has r²SCAN's lattice constant (a = 5.444 Å). The film is one small, fully bonded network of about 2.3 g/cm³, which stands in for the glass. The channel's atoms with one, two and three bonds to O number 2, 6 and 2 at interface 1, and 4, 5 and 2 at interface 2. The cell is one of 48 networks that were annealed by switching bonds under a model of springs, with six H atoms on chosen sorts of site. The learned potential PET-MAD relaxed the lowest, and r²SCAN chose among eight for a low energy, a clean gap, a small field in the channel and a usual density. The cell was aged until 47 anneals and pushes with PET-MAD proposed nothing that r²SCAN put 0.01 eV lower. r²SCAN then relaxed its atoms and its period. A real interface has many local structures, and this is only one.", "method": "XPS binding energies by ΔSCF in VASP 6.6.1, with plane waves to 420 eV and PAW potentials, in the screened hybrid HSE06, the meta-GGA r²SCAN and the GGA PBEsol, each self-consistent. A binding energy is the total energy with one core electron taken from one atom, less the ground state's, with the atoms held. The valence electrons relax about the hole. The hole is spherical and has no spin, and the other core electrons are frozen, so there are no multiplets, spin–orbit splittings, satellites or widths. The structures were relaxed beforehand in our DFT code's HSE06. The runs have the one k-point (¼, ¼, ¼). The electron leaves the cell, and the hole's periodic images are removed by this study's own solution of Komsa and Pasquarello's model, with the layers' calculated optical permittivities. That leaves a lone hole at its nearest interface, with the thick layer on each side going on for ever, and with any layer of under 8.5 Å between them as it is. No layer has free carriers. The defect has the lowest form that a search found near its site, from starts that were built by rule or proposed by learned potentials. It's named as it was built, and its bonds show what it became. Only a few of the added and near atoms have a hole. Most near ones were picked for a bond to an added atom or for the largest change of their potential in our DFT code, so they aren't typical. Each charge has the spin that a search for lower electronic states found in our DFT code, and keeps it with the hole. Of the charges that stayed at the defect, those given are up to three that HSE06 has lowest as the Fermi level crosses the gap of Si, with the one at its top, and the neutral one of a bare O vacancy. None under −4 was tried, and those over +4 only for some impurities and added protons. The defect's own images are removed by that model too, with static permittivities, and its cell is lined up with the clean stack at the far atoms. The PAW files are H, O and Si_GW. VASP's warning from BRMIX comes once, as a charged cell's run starts from neutral atoms' densities, and is harmless there. Where mixing didn't settle, a run went on by direct minimisation, and any error from FEXCP is that first try's.", "known_errors": "Against measurements, this study's HSE06 values (r²SCAN's at metals) were off on average by 0.32 eV (28.4%) in 55 shifts of atoms at interfaces or defects (with the right sign in 50 of the 51 of 0.3 eV or more), 0.33 eV (12.1%) in 16 shifts between layers (with the right sign in 16 of the 16 of 0.3 eV or more) and 0.42 eV (42% of a typical shift of 1 eV) in 38 lines counted from another element's or from a metal's Fermi level. Our marks are 25% with nine right signs in ten for each of the first two groups, and 0.5 eV for the third. By those, the first misses. Without GeO₂'s values, whose miss led us to change Ge's PAW file, the first group was 0.29 eV (26.6%) off, and the first misses. 49 more measured values have no calculated one. A measured peak's assignment to a bonding is itself often inferred, and some were measured on another shell, as Ga's and Ge's 3d. Of the shifts in the first two groups, Si's 36 were 0.20 eV (10.8%) off; O's 12 were 0.50 eV (32.1%) off. As a test of the frozen core, HSE06's shifts between gas molecules were set against all-electron ΔSCF in PySCF: Si 2p was, on average over 5 shifts, 0.26 eV (12%) too large; O 1s was, on average over 15 shifts, 0.02 eV (1%) off. In r²SCAN, a cell of twice the area moved six shifts in three clean stacks by up to 0.04 eV (4% of a shift of 1 eV), and a 4 × 4 mesh of k-points by up to 0.01. A shift between two layers includes this model's interface dipole. Its error can only be judged from the band offsets, which have the functional's own error too. In our DFT code's HSE06 its barrier for holes from Si into amorphous SiO₂, as a mean over its interfaces, is 0.74 eV (17%) under the median of 4 laboratories' measurements. Over this study's defects the size checks average 0.02, 0.03 and 0.07 eV at charges 0, ±1 and ±2 (about 9, 3 and 6% of the initial-state changes), though far-reaching forms have none. At ±3 and ±4, where few have one, the correction for the defect's images averages 0.4 eV (25%). No higher charge has one, so those are the least sure. ", "conventions": "A shift is positive where the binding energy is higher, and counts from a layer's mean line in the clean stack: Si 2p from that of the Si and O 1s from that of the amorphous SiO₂. A mean line is that of the layer's regular inner atoms, with their mean initial state and the mean screening of up to three of them. A shift's initial-state part is that of the core's Kohn–Sham level in the ground state, and its final-state part is the rest, which comes from how the hole is screened. Each binding energy is calculated as a difference from the same line in a gas, and put on an absolute scale by the measured Si 2p at 107.3 eV in SiH₄ (as given in Ozaki, arXiv:1607.05544, 2016) and O 1s at 539.9 eV in H₂O (as given in Huang, J. Chem. Theory Comput., 20, 7990, 2024). A shift uses no measured value. The valence edge of Si is its bulk's, at the layer's middle in the clean stack, in each functional's own bands, and a crystal's includes spin–orbit coupling. Its distance from this cell's last filled level is our DFT code's, with r²SCAN's for PBEsol. A measurement from the Fermi level is higher by that level's height over the edge. An IAO charge is an atom's charge in our DFT code's intrinsic atomic orbitals, in HSE06, without the hole. Atoms keep their numbers in the clean stack. A depth counts from the plane that divides two layers, which an interface's own atoms can lie on either side of. Both interfaces are Si(001) under SiO₂. Added atoms follow the last. A change is an atom's binding energy with the defect, less its own in the clean stack. Places in Å count from the defect's centre, with z across the layers. A size check is what a cell of twice the area, relaxed again, would add to a line's initial-state part, going by the potential at that atom in our DFT code's HSE06. The values don't include it.", "mean_lines_of_the_clean_stack": [{"line": "Si 2p", "layer": "Si", "inner_atoms": 90, "of_which_a_hole_counts_in_the_mean": 1, "shift_eV": "the zero", "Si 2p binding energy from the valence edge of Si, eV": {"HSE06": 99.15, "r²SCAN": 99.29, "PBEsol": 99.62}, "standard_deviation_of_their_initial_state_shifts_in_PBEsol_eV": 0.07, "slope_of_the_layer's_initial_state_shifts_along_z_in_PBEsol_eV_per_nm": 0.03, "part of the line that is screening by the other layers, in the continuum model, eV": 0.02}, {"line": "Si 2p", "layer": "amorphous SiO₂", "inner_atoms": 23, "of_which_a_hole_counts_in_the_mean": 3, "shift_eV": {"HSE06": 4.09, "r²SCAN": 4.21, "PBEsol": 3.82}, "Si 2p binding energy from the valence edge of Si, eV": {"HSE06": 103.24, "r²SCAN": 103.5, "PBEsol": 103.43}, "standard_deviation_of_their_initial_state_shifts_in_PBEsol_eV": 0.13, "slope_of_the_layer's_initial_state_shifts_along_z_in_PBEsol_eV_per_nm": 0.11, "part of the line that is screening by the other layers, in the continuum model, eV": -0.22}, {"line": "O 1s", "layer": "amorphous SiO₂", "inner_atoms": 42, "of_which_a_hole_counts_in_the_mean": 3, "shift_eV": "the zero", "O 1s binding energy from the valence edge of Si, eV": {"HSE06": 532.3, "r²SCAN": 532.63, "PBEsol": 532.79}, "standard_deviation_of_their_initial_state_shifts_in_PBEsol_eV": 0.1, "slope_of_the_layer's_initial_state_shifts_along_z_in_PBEsol_eV_per_nm": 0.11, "part of the line that is screening by the other layers, in the continuum model, eV": -0.22}], "the_same_atoms_in_the_clean_stack": [{"atom": "Si4", "place": "0.7 Å into the Si from interface 2", "bonds_angstrom": {"O257": 1.642, "O217": 1.65, "Si15": 2.323, "Si17": 2.359}, "iao_charge": 1.08, "Si 2p shift, eV": {"HSE06": 1.83, "r²SCAN": 1.87, "PBEsol": 1.65}, "parts_of_PBEsol's_shift_eV": {"initial_state": 0.97, "final_state": 0.68}}, {"atom": "Si174", "place": "1.4 Å into the amorphous SiO₂ from interface 2", "bonds_angstrom": {"O187": 1.608, "O188": 1.611, "O205": 1.614, "O217": 1.627}, "iao_charge": 1.83, "Si 2p shift, eV": {"HSE06": 3.69, "r²SCAN": 3.8, "PBEsol": 3.4}, "parts_of_PBEsol's_shift_eV": {"initial_state": 1.51, "final_state": 1.89}}, {"atom": "O188", "place": "0.4 Å into the amorphous SiO₂ from interface 2", "bonds_angstrom": {"Si174": 1.611, "Si9": 1.648}, "bond_angles_degrees": [153], "iao_charge": -0.9, "O 1s shift, eV": {"HSE06": -1.03, "r²SCAN": -1.03, "PBEsol": -1.02}, "parts_of_PBEsol's_shift_eV": {"initial_state": 0.02, "final_state": -1.04}}], "with_the_defect": [{"charge": "0", "net_spin_moment_mu_B": 0, "Fermi levels at which our DFT code's HSE06 has it lowest of the charges that stayed at the defect, in eV over the valence edge of Si where that layer comes nearest, in a gap of 1.13 eV": [0.0, 1.13], "place": "0.5 Å into the amorphous SiO₂ from interface 2", "new_bonds_angstrom": {"Si4–Si174": 2.57}, "atoms_with_a_hole": [{"atom": "Si4", "which": "1.4 Å from the defect's centre", "place": "0.6 Å into the Si from interface 2", "bonds_angstrom": {"O257": 1.67, "Si15": 2.357, "Si17": 2.379, "Si174": 2.573}, "iao_charge": 0.5, "Si 2p shift, eV": {"HSE06": 1.33, "r²SCAN": 1.32, "PBEsol": 1.2}, "parts_of_PBEsol's_shift_eV": {"initial_state": 0.84, "final_state": 0.36}, "change_eV": {"HSE06": -0.5, "r²SCAN": -0.55, "PBEsol": -0.46}, "parts_of_PBEsol's_change_eV": {"initial_state": -0.13, "final_state": -0.33}, "size_check_eV": 0.01}, {"atom": "Si174", "which": "1.3 Å from the defect's centre", "place": "1.2 Å into the amorphous SiO₂ from interface 2", "bonds_angstrom": {"O188": 1.624, "O205": 1.631, "O187": 1.635, "Si4": 2.573}, "iao_charge": 1.43, "Si 2p shift, eV": {"HSE06": 2.84, "r²SCAN": 2.89, "PBEsol": 2.57}, "parts_of_PBEsol's_shift_eV": {"initial_state": 1.52, "final_state": 1.05}, "change_eV": {"HSE06": -0.86, "r²SCAN": -0.91, "PBEsol": -0.83}, "parts_of_PBEsol's_change_eV": {"initial_state": 0.02, "final_state": -0.85}, "size_check_eV": 0.01}, {"atom": "O188", "which": "2.5 Å from the defect's centre", "place": "0.3 Å into the amorphous SiO₂ from interface 2", "bonds_angstrom": {"Si174": 1.624, "Si9": 1.655}, "bond_angles_degrees": [156], "iao_charge": -0.9, "O 1s shift, eV": {"HSE06": -1.26, "r²SCAN": -1.25, "PBEsol": -1.23}, "parts_of_PBEsol's_shift_eV": {"initial_state": 0.09, "final_state": -1.32}, "change_eV": {"HSE06": -0.23, "r²SCAN": -0.22, "PBEsol": -0.22}, "parts_of_PBEsol's_change_eV": {"initial_state": 0.07, "final_state": -0.29}, "size_check_eV": 0.01}], "near_atoms_angstrom": {"Si174": [1.13, -0.12, -0.63], "Si4": [-0.73, -0.53, 1.1], "O205": [1.19, -1.57, -1.39], "O187": [1.3, 0.97, -1.83], "O188": [2.46, 0.16, 0.26], "O257": [-2.26, -1.06, 0.69], "Si15": [-1.28, 1.25, 2.54], "Si17": [-0.03, -2.34, 2.48], "O185": [-0.19, 3.63, 0.66], "Si5": [-1.68, 3.1, 1.17], "O178": [-2.7, 2.58, -0.01], "Si9": [3.33, 0.81, 1.51], "Si161": [1.76, 2.41, -2.41], "Si160": [2.26, -2.61, -2.01], "O250": [0.35, 3.19, -2.53], "O242": [-3.01, -1.19, -2.59], "Si3": [-3.81, -1.52, 1.07]}, "PBEsol's initial-state changes of the near atoms' lines, with no hole, eV": {"Si174 2p": 0.02, "Si4 2p": -0.13, "O205 1s": 0.08, "O187 1s": 0.06, "O188 1s": 0.07, "O257 1s": 0.04, "Si15 2p": 0.15, "Si17 2p": 0.07, "O185 1s": 0.0, "Si5 2p": -0.01, "O178 1s": 0.03, "Si9 2p": 0.02, "Si161 2p": 0.09, "Si160 2p": 0.08, "O250 1s": -0.04, "O242 1s": 0.01, "Si3 2p": 0.04}}], "agreement_of_the_functionals_on_the_changes": {"margin": 0.1, "all methods": {"on_each_atom's_sign": {"agree": 3, "disagree": 0}, "on_each_pair's_order": {"agree": 3, "disagree": 0}}, "r²SCAN against HSE06": {"on_each_atom's_sign": {"agree": 3, "disagree": 0}, "on_each_pair's_order": {"agree": 3, "disagree": 0}, "mean_difference": -0.03, "mean_absolute_difference_as_percent_of_the_mean_size": 6.9, "mean_absolute_difference_in_changes_between_atoms_as_percent_of_their_mean_size": 9.5}, "PBEsol against HSE06": {"on_each_atom's_sign": {"agree": 3, "disagree": 0}, "on_each_pair's_order": {"agree": 3, "disagree": 0}, "mean_difference": 0.0267, "mean_absolute_difference_as_percent_of_the_mean_size": 5.0, "mean_absolute_difference_in_changes_between_atoms_as_percent_of_their_mean_size": 4.8}}, "median minutes for one hole on 32 CPUs, with each functional starting from the last one's orbitals": {"PBEsol": 4.3, "r²SCAN": 5.2, "HSE06": 21.4}, "run_times": ["single points of the ground state in VASP, in PBEsol, then r²SCAN, then HSE06, 2 runs (257 to 258 atoms): 2,171 to 2,203 s each on 32 vCPUs (AMD EPYC, Intel Xeon).", "single points with a core hole in VASP, in PBEsol, then r²SCAN, then HSE06, 13 runs (257 to 258 atoms): 1,548 to 2,900 s each on 32 vCPUs (AMD EPYC, Intel Xeon)."]}